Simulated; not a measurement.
{"formula": "Ba3SrZn2W2O12", "space_group": "R3m", "property": "point defect", "of": {"defect": "interstitial H"}, "method": {"name": "r²SCAN supercell at one k-point, searched from several starting structures in PBEsol, relaxed in VASP, given its energies by single points in our DFT code, corrected for its size, and set against HSE06's band edges", "program": "VASP 6.6.1 for the supercells' structures, with our DFT code for their energies, our DFT code for the band edges and the permittivity, and pydefect 0.10.1 for the correction", "known_error": "This sort of defect wasn't checked systematically, but donors' levels deeper than 0.1 eV were 0.4 eV from measured ones on average, and anion vacancies' 0.6 eV; formation energies were 0.5 eV off for Schottky and Frenkel pairs, nearly all in halides, and a like calculation of neutral oxygen vacancies was 0.8 eV off. All those tests but the oxygen vacancies' had VASP's energies for the supercells, and not our DFT code's. The cells weren't relaxed again in our DFT code, which would usually change the energies only slightly. A capture's relaxation and emission peak are more sensitive to that."}, "notes": ["Charges from +1 to −1 were calculated, in a supercell of 60 atoms whose images lie 9.9 Å apart. There, at one mean-value k-point, away from Γ, VASP relaxed eleven defect structures with PBEsol, and then, with r²SCAN, the best at each charge that the defect held. A relaxation stops, often at its first step in the second functional, once it is predicted to gain under 4 meV more in the first or 8 meV in the second, and that gain is counted. One that runs out of steps may have up to 50 meV left. The size correction (after Kumagai and Oba) uses a static permittivity of 34 to 36 by axis.", "Only its likeliest places were calculated, so a lower one may have been missed. Only the nearest neighbours are listed, so longer bonds may be left out. In such a compound of W, HSE06's gap may be too wide as well as too narrow, and the levels' depths err with it. The edges' error also passes into the formation energies of charged states, and of those with a shallow or localised carrier.", "The remaining notes are on the crystal's structure and ground state.", "In a wide-gap oxide of Ti, V, Nb, Ta, Mo or W, the gap in r²SCAN is typically 0 to 15% below the measured edge of absorption, by our tests."], "values": {"host_band_gap_eV": 4.48, "stable_charges": [1, 0], "further_charges_may_be_stable": true, "transition_levels": [{"charges": "+1/0", "above_valence_band_eV": 3.69, "below_conduction_band_eV": 0.79, "kind": "electron localised at the defect"}], "formation_energy_with_fermi_level_at_valence_band_top_eV": {"+1": -1.76, "0": 1.94, "-1": 6.62}, "formation_energy_with_fermi_level_in_mid_gap_eV": 0.49, "growth_for_these_energies": {"favours_the_defect": "most", "chemical_potentials_from_elements_at_0_K_eV": {"H": -0.71}, "in_equilibrium_with": ["H₂ gas at 1000 K and 1 bar"]}, "unpaired_electrons": {"+1": 0, "0": 1}, "capture_of_a_carrier": {"charge_before": 0, "captures": "hole", "zero_phonon_line_eV": 3.69, "relaxation_energy_eV": 0.98, "mean_phonon_energy_meV": 74, "huang_rhys_factor": 13.2, "classical_barrier_to_nonradiative_capture_eV": 1.88, "emission_peak_if_radiative_eV": 2.71, "emission_width_at_300_K_eV": 0.67}}, "structure": {"cell": {"a": 5.716, "c": 27.984}, "sites": [["Ba", "3a", 0, 0, 0], ["Ba", "3a", 0, 0, 0.2499], ["Ba", "3a", 0, 0, 0.4997], ["Sr", "3a", 0, 0, 0.7498], ["Zn", "3a", 0, 0, 0.1246], ["Zn", "3a", 0, 0, 0.6251], ["W", "3a", 0, 0, 0.3756], ["W", "3a", 0, 0, 0.8739], ["O", "9b", 0.1576, 0.8424, 0.8339], ["O", "9b", 0.1599, 0.8401, 0.3362], ["O", "9b", 0.1745, 0.8255, 0.0816], ["O", "9b", 0.1748, 0.8252, 0.5806]], "relaxed_in": "r²SCAN", "starting_structure": "a calculated one from the Materials Project"}, "ground_state": {"method": "r²SCAN", "program": "our DFT code", "energy_above_hull_meV_per_atom": 6, "magnetic_order": "none"}, "notes_on_the_results": {"notes": ["Aligned by the mean electrostatic potential, HSE06's valence-band top lies 0.83 eV below r²SCAN's, and its conduction-band bottom 0.35 eV above r²SCAN's, whose gap is 3.31 eV with the supercell's settings. These values leave out spin–orbit coupling, which narrows the ground state's gap by 0.09 eV. Unless it is said below, a deep level stays put while those edges move, so its depth changes by that edge's shift.", "The formation energies and levels are from single points in our DFT code with r²SCAN, at the same k-point, on the structures that VASP relaxed: the perfect cell's and the defect's at charges of +1, 0 and −1, and also as the trapped electron distorts it. The elements' energies are our DFT code's too, as the chemical potentials are. The structures, the spins, the orbitals that decide which states count and the relaxation that follows a capture are VASP's. So are r²SCAN's own gap and band edges above, and the energy by which the perfect crystal traps a carrier, which therefore compares only roughly with the energies here.", "At the level (+1/0) the electron is localised on a single W (one with 6 O neighbours). Its energy is taken from the orbital that it fills, in the distorted cell with that orbital empty, since r²SCAN would spread it out, and moves with the conduction-band bottom from r²SCAN to HSE06. It isn't known whether the defect can turn negative, since no starting structure put a second electron into the first one's distortion.", "At a charge of +1, it has 1 O at 0.98 Å. At a charge of 0 the defect has the localised electron. 70% of its orbital is on one W, with 22% in all on three O nearby. The W's 6 bonds to O, of 1.84 to 2.14 Å, change by between −0.03 and +0.10 Å.", "At a charge of −1 it or the atoms near it can rearrange, but the best such structure that was found misses being stable by 0.20 eV where it comes nearest: it has 1 W at 1.68 Å, 2 O at 1.93 to 1.97 Å and 2 Ba at 2.38 to 2.41 Å.", "At a charge of 0 the defect can capture a hole from the valence-band top, which frees 3.69 eV. The atoms then move, by 2.6 amu^½ Å in mass-weighted distance, and give 0.98 eV to phonons, so the emission peaks at 2.71 eV. Of that relaxation, 0.38 eV is the correction for the cell's size, mostly for the ions' polarisation beyond it. The motion and its forces are only those within the cell. By the forces that set off that motion, the phonons' mean energy is 74 meV, and so the Huang–Rhys factor is 13. That makes the band 0.64 eV wide at half its height in the cold, and 0.67 eV at 300 K. The two states' parabolas cross 1.9 eV up, which is the classical barrier to capture without light. Any error in HSE06's gap passes into these energies. Stiff modes rule the phonons' mean energy, so the Huang–Rhys factor is a lower bound. The hole is taken from its band's edge, though by this method it first traps itself in this crystal, by 0.55 eV, which would lower the zero-phonon line by as much. In our tests in GaN, this method's emission peaks were 0.15 to 0.9 eV too low.", "By this method an electron also traps itself in the perfect crystal, by 0.46 eV, so no more than the rest of its depth binds it to the defect.", "H₂ is taken as no richer than at 1000 K and 1 bar, and all else is at 0 K. Steam and hydrogen's other gaseous compounds are counted only as solids at 0 K, so in a crystal that hydrogen reduces easily the true formation energy is higher. With the Fermi level less than 1.76 eV above the valence-band top its energy is below zero, so it would form until it had pushed the Fermi level back."]}, "run_times": {"this_property": ["Our DFT code, r²SCAN single point (20 atoms, 32 k-points): 15 s on 4 vCPUs (Intel Xeon).", "Our DFT code, HSE06 single point with band energies (20 atoms, 25 k-points, bands at 3 k-points): 63 s on 16 vCPUs (AMD EPYC).", "Our DFT code, r²SCAN single point with band energies (20 atoms, 108 k-points, bands at 4 k-points): 24 s on 4 vCPUs (Intel Xeon).", "Our DFT code, r²SCAN DFPT Γ-point phonons, permittivity and Born charges with their ground state (20 atoms, 32 k-points, further k-points of its own for the field's response): 41 s on 16 vCPUs (AMD EPYC).", "pydefect, finite-size charge corrections, 18 runs: 2 to 4 s each on 4 vCPUs, summing to 51 s.", "Our DFT code, r²SCAN single point, 5 runs (1 k-point): from 34 s (61 atoms, charged cell) to 70 s (61 atoms, spin-polarised) on 4 vCPUs (Intel Xeon), summing to 4.1 min.", "Our DFT code, r²SCAN single point with band energies (20 atoms, 108 k-points, bands at 13 k-points): 57 s on 4 vCPUs (Intel Xeon).", "Its runs, timed or not, include those on the perfect crystal, and any on an element, but not those behind its hull of competing phases."]}}